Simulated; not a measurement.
{"formula": "Zr6CoSn2", "space_group": "P-62m", "property": "Mössbauer parameters", "of": {"nucleus": "119Sn"}, "method": {"name": "r²SCAN", "program": "dft", "known_error": "In our tests its isomer shifts missed 27 measured ones by 0.12 mm/s on average, and its splittings were typically a quarter off, and too large for tin(II)."}, "notes": ["The parameters are for atoms at rest. Velocities are for the γ ray of 23.87 keV. The splitting has the sign of eQVzz, for the excited level's tabulated quadrupole moment Q of −132 mb (Stone, IAEA, INDC(NDS)-0833, 2021).", "The isomer shift is against CaSnO₃ or SnO₂, from the density at the nucleus by a straight line that is fitted to the measured shifts of 27 sites. How well it ranks similar crystals hasn't been tested.", "Spin–orbit coupling is left out, which can move the gradients at and beside Sn. In our tests it moved some heavy elements' by next to nothing, and Bi's in Bi₂Se₃ by over half."], "structure": {"cell": {"a": 7.998, "c": 3.479}, "sites": [["Zr", "3f", 0.3962, 0, 0], ["Zr", "3g", 0.7602, 0, 0.5], ["Co", "1a", 0, 0, 0], ["Sn", "2d", "1/3", "2/3", 0.5]], "relaxed_in": "r²SCAN", "starting_structure": "a calculated one from the Materials Project"}, "values": {"sites": {"Sn": {"isomer_shift_mm_per_s": 1.73, "quadrupole_splitting_mm_per_s": -1.35, "Vzz_1e21_V_per_m2": 16.2, "asymmetry": 0, "Vzz_axis": "along c"}}}, "ground_state": {"method": "r²SCAN", "program": "dft", "energy_above_hull_meV_per_atom": 0, "magnetic_order": "none"}, "notes_on_the_results": {"notes": ["By Löwdin's projections, Sn's valence shell holds 1.35 s and 3.17 p electrons, of which the p orbital along the axis of Vzz holds 0.92 electrons, and the two across it 1.12 each on average. These counts move charge from anions to cations, so they compare only between sites with like neighbours, and to about 0.03 electron. In our tests such counts followed large changes of a gradient, but not always those of about 10%. In a few test crystals an s electron was worth about +3.6 mm/s of shift, and a p electron −0.4."]}, "run_times": {"this_property": ["r²SCAN single point with electric field gradients (9 atoms, 2,783 k-points): 28 s on 16 vCPUs (AMD EPYC).", "r²SCAN single point with electric field gradients (9 atoms, 1,152 k-points): 58 s on 4 vCPUs (AMD EPYC).", "r²SCAN single point (9 atoms, 686 k-points): 47 s on 4 vCPUs (AMD EPYC).", "Together these used 14 vCPU-minutes."]}}